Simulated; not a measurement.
{"formula": "Li2HfO3", "space_group": "C2/c", "property": "point defect", "of": {"defect": "interstitial Li"}, "method": {"name": "DD-RSH-CAM supercell at one k-point, with the atoms held where r²SCAN left them after a search in PBEsol, and corrected for its size", "program": "VASP 6.6.1, with our DFT code for the band gap and the permittivities, and pydefect 0.10.1 for the correction"}, "notes": ["Charges from +1 to −1 were calculated, in a supercell of 96 atoms whose images lie 10.7 Å apart. There, at one mean-value k-point, away from Γ, VASP relaxed seven defect structures with PBEsol, and then, with r²SCAN, the best at each charge that the defect held. A relaxation stops, often at its first step in the second functional, once it is predicted to gain under 4 meV more in the first or 8 meV in the second, and that gain is counted. One that runs out of steps may have up to 50 meV left. The size correction (after Kumagai and Oba) uses a static permittivity of 19 to 47 by axis.", "Only its likeliest places were calculated, so a lower one may have been missed. Only the nearest neighbours are listed, so longer bonds may be left out.", "The remaining notes are on the crystal's structure and ground state.", "The gap in r²SCAN is typically 20 to 30% too narrow, by our tests."], "values": {"host_band_gap_eV": 7.67, "stable_charges": [1, 0], "further_charges_may_be_stable": true, "transition_levels": [{"charges": "+1/0", "above_valence_band_eV": 7.17, "below_conduction_band_eV": 0.5}]}, "structure": {"cell": {"a": 5.363, "b": 8.967, "c": 5.359, "beta": 112.29}, "sites": [["Li", "4e", 0, 0.2407, 0.25], ["Li", "4e", 0, 0.9249, 0.25], ["Hf", "4e", 0, 0.5913, 0.25], ["O", "4c", 0.25, 0.25, 0], ["O", "8f", 0.2298, 0.4243, 0.5135]], "relaxed_in": "r²SCAN", "starting_structure": "a calculated one from the Materials Cloud three-dimensional crystals database, as copied in the data set Massive Atomic Diversity"}, "ground_state": {"method": "r²SCAN", "program": "our DFT code", "energy_above_hull_meV_per_atom": 0, "magnetic_order": "none"}, "notes_on_the_results": {"notes": ["VASP then ran DD-RSH-CAM on three of the defect's structures and on the perfect cell, with the atoms held. Those are the states that were stable in r²SCAN or might become so, and the hybrid hasn't tested any other charge. The valence-band top is the perfect cell's highest level, moved by r²SCAN's step from its k-point to the true top, and the gap of 7.7 eV is DD-RSH-CAM's by our DFT code. These values leave out spin–orbit coupling, which narrows the ground state's gap by 0.02 eV. DD-RSH-CAM's share of exact exchange falls from 100% at short range to 27% at long range, which is the inverse of the crystal's electronic permittivity, and is half way between at 0.3 Å. Where a band edge is made of d levels whose shell isn't full, DD-RSH-CAM's gap can be far too wide: by 1 to 3 eV in the monoxides from MnO to NiO (Liu et al., 2020, J. Phys.: Condens. Matter 32, 015502). In our tests it is 0.7 eV too wide in TiO₂, whose shell is empty, and in LiCoO₂, whose cobalt has no moment, it is 6.5 eV where HSE06 gives 4.2.", "As the Fermi level rises through the gap, the defect's charge goes from +1 to 0. (+1/0) lies 7.17 eV above the valence-band top and 0.50 eV below the conduction-band bottom. No negative state was found to be stable in the gap (but no starting structure put a second electron into the first one's distortion).", "Counting from the valence-band top, the study from r²SCAN's energies, in HSE06's gap of 6.0 eV, has (+1/0) at 5.48 eV. That puts (+1/0) 0.54 eV below HSE06's conduction-band bottom. That study's energy at a charge of 0 isn't plain r²SCAN's, whose self-interaction tends to spread a carrier. The trapped electron's energy is taken from its orbital, as calculated in the same structure without that carrier.", "At a charge of +1, it has 4 O at 1.75 to 2.04 Å. At a charge of 0, with one unpaired electron and 87% of the atoms' spin on two Hf, it has 4 O at 1.75 to 2.01 Å and 1 Li at 2.13 Å.", "With self-interaction taken out, the study in r²SCAN traps an electron 0.54 eV from the conduction-band bottom, at a charge of 0. Methods can differ by half an eV or more on such a carrier, even on one structure."], "on_the_method": {"known_error": "This sort of defect wasn't checked systematically, but donors' levels deeper than 0.1 eV were 0.4 eV from measured ones on average, and anion vacancies' 0.2 eV."}}, "run_times": {"this_property": ["Our DFT code, r²SCAN DFPT permittivity and Born charges with their ground state (12 atoms, 84 k-points, further k-points of its own for the field's response): 10 s on 16 vCPUs (AMD EPYC).", "Our DFT code, RPA@r²SCAN dielectric matrix at one q-point with its ground state (12 atoms, 5 k-points, 1,070 empty bands, 150 eV screening cutoff): 19 s on 16 vCPUs (Intel Xeon).", "Our DFT code, DD-RSH-CAM single point (12 atoms, 60 k-points): 40 s on 16 vCPUs (Intel Xeon).", "Our DFT code, DD-RSH-CAM's screened stand-in single point with band energies (12 atoms, 60 k-points, bands at 3 k-points): 65 s on 16 vCPUs (Intel Xeon).", "Our DFT code, r²SCAN single point (12 atoms, 84 k-points): 6 s on 4 vCPUs (Intel Xeon 6975P-C).", "Our DFT code, HSE06 single point with band energies (12 atoms, 60 k-points, bands at 3 k-points): 42 s on 16 vCPUs (Intel Xeon).", "Our DFT code, r²SCAN single point with band energies (12 atoms, 180 k-points, bands at 4 k-points): 26 s on 4 vCPUs (Intel Xeon 6975P-C).", "Our DFT code, r²SCAN DFPT Γ-point phonons, permittivity and Born charges with their ground state (12 atoms, 84 k-points, further k-points of its own for the field's response): 33 s on 4 vCPUs (AMD EPYC 9R45).", "pydefect, finite-size charge corrections, 12 runs: 2 to 6 s each on 4 vCPUs, summing to 35 s.", "Its runs, timed or not, include those on the perfect crystal, and the semilocal search for the defect's structures."]}}